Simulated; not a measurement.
{"formula": "YbAuBi", "space_group": "P6_3mc", "property": "Seebeck coefficient against doping and temperature", "of": {"carriers": "holes"}, "method": {"name": "Boltzmann equation at a constant relaxation time, on r²SCAN's bands with spin–orbit coupling and without rVV10", "program": "The DFT code and BoltzTraP2 26.3.1", "known_error": "In our tests on six undoped semimetals at 300 K, it had the wrong sign in four, and missed the measured coefficients by 9 to 177 μV/K. In later tests with the DFT code on ScAs and WSi₂, whose bands overlap by over 1 eV, it had the right signs, and missed their small coefficients by up to 7 μV/K. Our only test on a doped crystal whose bands overlap by over 0.1 eV in r²SCAN was Cu₃SbSe₄, which is really a semiconductor, and there it missed measured coefficients by up to 340 μV/K."}, "notes": ["BoltzTraP2 interpolated the bands from 627 k-points that symmetry leaves distinct, and misses further points near the edges by about 5 meV.", "Each mass is that of one parabolic band with as many holes and the same conductivity or Seebeck coefficient. Those are of the holes alone, and count the undoped crystal's own among them.", "The values without an axis are for grains of all orientations side by side.", "While one sign of carrier conducts, the coefficient depends on how the relaxation time changes with energy, and not on its length. The second set of values has scattering in proportion to the density of states, which in doped crystals missed measurements by more, nearly always falling short, and sometimes had the wrong sign. Among undoped semimetals it had the measured sign in CoSi, NbP, NbAs, TaAs and ScAs, but on r²SCAN's bands not in Fe₂VAl.", "Doping only moves the Fermi level in the static crystal's bands, which is crude at 10²¹ per cm³. Phonon drag and polarons are left out, and whether the crystal can be so doped or so heated isn't calculated.", "The remaining notes are on the crystal's structure and ground state.", "A real form can lie above another if it is made at high pressure or temperature. DFT can also misrank two forms, as r²SCAN puts rutile above anatase, and hcp Co above bcc.", "r²SCAN binds trivalent Yb too weakly, by about 0.6 eV for each Yb atom beyond its usual error, and divalent YbCl₂ by 0.4, in our tests against measurement."], "caution": "Some of these results are doubtful; see the notes after them.", "values": {"net_doping_per_cm3": [1e+18, 1e+19, 1e+20, 1e+21], "seebeck_coefficient_microvolt_per_K": {"300 K": [-87, -87, -88, -72], "600 K": [-105, -106, -107, -117], "900 K": [-96, -96, -97, -105]}, "seebeck_coefficient_with_scattering_by_density_of_states_microvolt_per_K": {"300 K": [-58, -58, -56, -57], "600 K": [-102, -102, -103, -109], "900 K": [-95, -95, -96, -104]}, "seebeck_coefficient_by_axis_microvolt_per_K": {"a": {"300 K": [-91, -91, -92, -81], "600 K": [-106, -106, -107, -119], "900 K": [-93, -93, -94, -102]}, "c": {"300 K": [-72, -72, -70, -42], "600 K": [-104, -104, -105, -109], "900 K": [-108, -108, -108, -114]}}, "conductivity_over_relaxation_time_1e18_per_ohm_m_s": {"300 K": [41, 41, 38, 23], "600 K": [71, 71, 70, 57], "900 K": [110, 110, 110, 95]}, "conductivity_over_relaxation_time_by_axis_1e18_per_ohm_m_s": {"a": {"300 K": [48, 48, 45, 26], "600 K": [85, 85, 83, 68], "900 K": [120, 120, 120, 110]}, "c": {"300 K": [25, 25, 24, 17], "600 K": [44, 44, 43, 36], "900 K": [70, 70, 69, 62]}}, "undoped_seebeck_coefficient_microvolt_per_K": {"300 K": -87, "600 K": -105, "900 K": -96}, "undoped_seebeck_coefficient_with_scattering_by_density_of_states_microvolt_per_K": {"300 K": -58, "600 K": -102, "900 K": -95}, "undoped_seebeck_coefficient_by_axis_microvolt_per_K": {"a": {"300 K": -91, "600 K": -106, "900 K": -93}, "c": {"300 K": -72, "600 K": -104, "900 K": -108}}, "undoped_conductivity_over_relaxation_time_1e18_per_ohm_m_s": {"300 K": 41, "600 K": 71, "900 K": 110}, "undoped_conductivity_over_relaxation_time_by_axis_1e18_per_ohm_m_s": {"a": {"300 K": 49, "600 K": 85, "900 K": 120}, "c": {"300 K": 25, "600 K": 44, "900 K": 70}}, "undoped_carriers_of_each_sign_per_cm3": {"300 K": 4.8e+20, "600 K": 1.2e+21, "900 K": 2.2e+21}, "fermi_level_below_the_valence_band_top_eV": {"300 K": [0.15, 0.15, 0.16, 0.2], "600 K": [0.11, 0.11, 0.12, 0.14], "900 K": [0.06, 0.06, 0.06, 0.08]}, "conductivity_mass_in_electron_masses": {"300 K": [1.2, 1.2, 1.2, 2.1], "600 K": [4.0, 4.0, 4.2, 5.3], "900 K": [11, 11, 11, 12]}, "seebeck_mass_in_electron_masses": {"300 K": [0.99, 0.99, 0.97, 0.49], "600 K": [1.8, 1.8, 1.8, 1.8], "900 K": [3.0, 3.0, 3.0, 3.0]}, "overlap_of_these_bands_eV": 0.23}, "structure": {"cell": {"a": 4.769, "c": 7.71}, "sites": [["Yb", "2a", 0, 0, 0], ["Au", "2b", "1/3", "2/3", 0.1679], ["Bi", "2b", "1/3", "2/3", 0.7754]], "relaxed_in": "r²SCAN+rVV10", "starting_structure": "a calculated one from the Materials Project"}, "ground_state": {"method": "r²SCAN+rVV10", "program": "dft", "energy_above_hull_meV_per_atom": 56, "magnetic_order": "none"}, "notes_on_the_results": {"notes": ["The undoped crystal's own electrons and holes change the coefficient by 10 μV/K or more up to 10²¹ per cm³ at 300 K, up to 10²¹ at 600 K and up to 10²¹ at 900 K, and the second set's often at heavier doping and lower temperature too. Those values, of which some even have their sign reversed, hang on the overlap, and on giving electrons and holes the same relaxation time. r²SCAN can close a real gap.", "The bands have an overlap of 0.23 eV, against an overlap of 0.50 eV without spin–orbit coupling. A narrow gap or an overlap can change much with the method, and these results with it. r²SCAN puts empty f bands too low and filled ones too high, so these results would be unreliable if the narrow f bands of Yb lay near a band edge, which this calculation doesn't tell.", "Within 0.3 eV of their top, the valence bands have maxima at a point near k = (0.05, 0.05, 0.08) (one valley, in one spin–orbit branch). Here k is in the reciprocal axes of the conventional cell. Valleys with a barrier of under 15 meV between them count as one. Where the coupling parts the spins, a valley that is named for a point may lie beside it.", "If the real crystal has a gap, even HSE06 may leave it too narrow or closed, since the structure was relaxed without one, which can move the bonds that set it.", "The undoped values hang on the overlap, and the coefficient above all on the assumption that electrons and holes have the same relaxation time.", "No doping that was calculated gives the coefficient the carriers' own sign, so they have no power factor.", "The remaining notes are on the crystal's structure and ground state.", "The crystal lies 56 meV per atom above another structure of this formula, one from our own calculations in space group F-43m.", "r²SCAN puts ytterbium's filled 4f states too high, which often closes a gap. In that functional the crystal's electrons nearly fill whole bands, so the real one may well be a semiconductor.", "Spin–orbit coupling takes the ground state's density of states at the Fermi level from 0.25 to 0.41 per eV per atom."]}, "run_times": {"this_property": ["r²SCAN single point, 2 runs (6 atoms): 7 s (75 k-points) and 11 s (847 k-points) on 4 vCPUs (AMD EPYC).", "r²SCAN single point with band energies, 2 runs (6 atoms, 320 k-points): 11 s (bands at 9 k-points) and 28 s (bands at 138 k-points) on 4 vCPUs (AMD EPYC).", "r²SCAN single point with band energies (6 atoms, 320 k-points, bands at 358 k-points): 15 s on 16 vCPUs (AMD EPYC).", "r²SCAN+SOC single point with band energies, 4 runs (6 atoms, 486 k-points): from 24 s (bands at 30 k-points) to 76 s (bands at 243 k-points) on 16 vCPUs, summing to 3.0 min.", "BoltzTraP2, band interpolation and Boltzmann transport (6 atoms, 30 bands, 627 irreducible k-points): 42 s on 4 vCPUs (Intel Xeon).", "BoltzTraP2, band interpolation and search for valleys (6 atoms, 30 bands, 627 irreducible k-points): 37 s on 4 vCPUs (Intel Xeon).", "Together these used 61 vCPU-minutes."]}}